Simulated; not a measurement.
{"material": "PtTe on ZnO(10-10)", "family": "contacts to zinc oxide and gallium oxide", "design": {"semiconductor": "ZnO", "face": "(10-10)", "contact": "PtTe"}, "name": "PtTe on ZnO(10-10)", "semiconductor": "ZnO", "semiconductor_face": "(10-10)", "contact": "PtTe", "contact_structure": "relaxed from COD 8104022", "contact_space_group": "R-3m", "spin": "none, so any magnetic order is left out", "terminating_element": null, "segregated_element": null, "method": "Periodic cells of alternating semiconductor and contact, each with two interfaces and its own orientation of the contact, which takes the strain. The learned potential PET-MAD chose each cell's endings and arrangement. Our DFT code then relaxed all but the semiconductor's middle in r²SCAN (PAW, 480 eV). A barrier joins r²SCAN's Fermi level to the bulk's HSE06 band edges through the electrostatic potential in that middle, with spin–orbit coupling in the valence edge. It and the interface energy are means of the cell's two interfaces. The interface energy is against the bulk semiconductor and the strained contact, whose strain energy is the learned potential's, at the chemical potentials given, which are in the middle of any range that is left free, and against the pure element for any added atoms. That with no reservoir has each cell at the potentials that favour it least, of those that the two crystals allow. A relaxation has settled once its forces are under 0.12 eV/Å and the next step promises under 0.03 eV, or once they are under 0.35 eV/Å and two steps have gained under 0.03 eV.", "check_against_measurements": {"summary": "This method failed its comparison with measurements on such contacts. Against published electron barriers of 28 contacts on ZnO and β-Ga₂O₃, it was 0.57 eV off (root mean square), and 0.28 eV too low on average. The difference between two contacts was 0.75 eV off, which is worse than the 0.25 eV of predicting none, as it makes barriers vary with the metal far more than measured ones do. Compounds and interface energies are unchecked. That comparison came before the search was made to favour stoichiometric faces, and a rerun of most of its cases was still worse than predicting none. The calculated gaps of ZnO and β-Ga₂O₃ are only 2.50 and 4.19 eV, against a measured 3.35 (as quoted in Allen's thesis, University of Canterbury, 2008) and 4.88 (as quoted by Mock et al., Physical Review B 96, 245205, 2017), so hole barriers are probably too low. So these values are this method's, and aren't known to be a real contact's.", "properties": {}}, "notes": ["with one cell, the barrier is that of the arrangement found, and another search could give a different one", "every interface is clean and at 0 K; the search lets the outer 3 to 4 Å of each crystal mix, which for a reactive metal can take up most or all of the contact, as that may be only 11 Å thick", "the search is short and can miss the lowest arrangement, and the barriers have no image lowering or band bending", "the k-mesh is shifted to leave out the zone's centre, so states at a band's very edge aren't sampled; a negative barrier means that the Fermi level lies in the band, and its size is rough", "VASP supplied the band edges' small steps from the k-mesh to the true extrema, and the spin–orbit shift", "in choosing the cells, any more or less O than a stoichiometric face has was priced at whichever end of the semiconductor's range of chemical potentials favours it least"], "electron_barrier_eV": 0.66, "hole_barrier_eV": 1.84, "hse06_band_gap_eV": 2.5, "interface_energy_J_per_m2": 0.96, "interface_energy_with_no_reservoir_J_per_m2": 0.96, "values_are": "means over the cells", "cells_without_a_result": 0, "barrier_standard_error_eV": 0.27, "barrier_standard_error_is": "from the 0.27 eV by which such a contact's cells usually scatter", "chemical_potentials_against_the_elements_eV": {"Zn": -1.64, "O": -1.64, "Pt": -0.38, "Te": -0.38}, "cells": [{"contact_face": "(0001)", "contact_strains_percent": [5.1, -6.0], "area_angstrom2": 67.7, "formula": "O64Pt20Te20Zn64", "electron_barrier_eV": 0.66, "hole_barrier_eV": 1.84, "interface_energy_J_per_m2": 0.96, "k_mesh": [4, 4, 1], "largest_force_eV_per_angstrom": 0.071, "relaxation_settled": true, "thickest_mixed_layer_angstrom": 0.0, "contact_atoms": 40, "contact_atoms_over_3.6_angstrom_from_the_semiconductors": 30, "structure_from_the_learned_potential": {"lattice_angstrom": [[-6.478, 0.0, 0.0], [-3.239, -10.451, 0.0], [1.138, 1.548, 36.756]], "species": ["Pt", "Pt", "Pt", "Pt", "Pt", "Pt", "Pt", "Pt", "Pt", "Pt", "Te", "Te", "Te", "Te", "Te", "O", "Zn", "Zn", "O", "O", "O", "Zn", "Zn", "O", "Zn", "Zn", "Zn", "O", "Zn", "O", "O", "Zn", "Zn", "O", "O", "O", "O", "Zn", "Zn", "O", "O", "O", "O", "Zn", "Zn", "Zn", "Zn", "Zn", "O", "Zn", "O", "Zn", "O", "Zn", "O", "Zn", "O", "Zn", "O", "Zn", "O", "Zn", "O", "Zn", "O", "Zn", "O", "Zn", "O", "Zn", "O", "Zn", "O", "Zn", "O", "Zn", "O", "Zn", "O", "Zn", "O", "Zn", "O", "Zn", "O", "Zn", "O", "Zn", "O", "Zn", "O", "Zn", "O", "Zn", "O", "Zn", "O", "Zn", "O", "Zn", "O", "Zn", "O", "Zn", "O", "Zn", "O", "Zn", "O", "Zn", "O", "Zn", "Zn", "Zn", "Zn", "O", "O", "O", "O", "Zn", "Zn", "O", "O", "O", "O", "Zn", "Zn", "O", "O", "Zn", "Zn", "O", "Zn", "Zn", "O", "Zn", "Zn", "O", "O", "O", "Zn", "O", "Zn", "Te", "Te", "Te", "Te", "Te", "Pt", "Pt", "Pt", "Pt", "Pt", "Pt", "Pt", "Pt", "Pt", "Pt", "Te", "Te", "Te", "Te", "Te", "Te", "Te", "Te", "Te", "Te"], "cartesian_positions_angstrom": [[-7.205, -7.195, -15.664], [-3.974, -0.957, -15.662], [-7.212, -2.997, -15.653], [-3.96, -9.28, -15.634], [-3.944, -5.11, -15.612], [-6.245, -9.307, -14.211], [-6.224, -5.086, -14.195], [-6.215, -0.934, -14.157], [-2.984, -2.998, -14.127], [-2.966, -7.21, -14.111], [-5.294, -7.205, -12.987], [-2.016, -0.868, -12.916], [-2.004, -5.085, -12.897], [-5.269, -3.038, -12.896], [-8.472, -9.346, -12.851], [-4.842, -1.92, -10.212], [-4.882, -0.027, -10.188], [-8.116, -5.327, -10.151], [-8.081, -7.22, -10.187], [-4.837, -7.215, -10.175], [-1.602, -2.063, -10.178], [-1.642, -0.186, -10.044], [-4.867, -5.374, -9.887], [-6.486, -9.823, -9.355], [-6.433, -2.606, -9.379], [-3.253, -2.603, -9.376], [-6.475, -7.846, -9.374], [-3.274, -9.828, -9.343], [-3.208, -7.85, -9.368], [-6.504, -4.59, -9.327], [-3.238, -4.583, -9.305], [-3.252, -0.015, -7.446], [-6.476, -0.02, -7.44], [-6.466, -1.989, -7.46], [-3.239, -1.984, -7.459], [-6.471, -7.211, -7.457], [-3.235, -7.212, -7.454], [-6.497, -5.243, -7.414], [-3.226, -5.244, -7.404], [-4.864, -9.826, -6.545], [-4.863, -4.597, -6.537], [-8.102, -9.817, -6.539], [-1.62, -4.582, -6.516], [-1.614, -2.596, -6.547], [-8.09, -7.835, -6.54], [-4.854, -7.842, -6.54], [-4.852, -2.61, -6.536], [-1.619, -5.226, -4.648], [-8.096, -7.202, -4.667], [-4.859, -5.225, -4.658], [-4.858, -7.203, -4.668], [-8.097, -10.448, -4.661], [-4.858, -1.975, -4.665], [-4.859, -10.448, -4.664], [-1.619, -1.974, -4.668], [-3.239, -7.831, -3.74], [-3.239, -9.811, -3.74], [-6.478, -7.831, -3.74], [-6.478, -9.811, -3.74], [-6.478, -2.605, -3.74], [-6.478, -4.585, -3.74], [-3.239, -2.605, -3.74], [-3.239, -4.585, -3.74], [-6.478, -5.218, -1.87], [-6.478, -7.198, -1.87], [-3.239, -5.218, -1.87], [-3.239, -7.198, -1.87], [-6.478, -10.444, -1.87], [-3.239, -1.973, -1.87], [-3.239, -10.444, -1.87], [-6.478, -1.973, -1.87], [-8.097, -7.831, -0.935], [-8.097, -9.811, -0.935], [-4.858, -7.831, -0.935], [-4.858, -9.811, -0.935], [-4.858, -2.605, -0.935], [-4.858, -4.585, -0.935], [-1.619, -2.605, -0.935], [-1.619, -4.585, -0.935], [-4.858, -5.218, 0.935], [-4.858, -7.198, 0.935], [-1.619, -5.218, 0.935], [-8.097, -7.198, 0.935], [-4.858, -10.444, 0.935], [-1.619, -1.973, 0.935], [-8.097, -10.444, 0.935], [-4.858, -1.973, 0.935], [-6.478, -7.831, 1.87], [-6.478, -9.811, 1.87], [-3.239, -7.831, 1.87], [-3.239, -9.811, 1.87], [-3.239, -2.605, 1.87], [-3.239, -4.585, 1.87], [-6.478, -2.605, 1.87], [-6.478, -4.585, 1.87], [-3.239, -5.218, 3.74], [-3.239, -7.198, 3.74], [-6.478, -5.218, 3.74], [-6.478, -7.198, 3.74], [-3.239, -10.444, 3.74], [-6.478, -1.973, 3.74], [-6.478, -10.444, 3.74], [-3.239, -1.973, 3.74], [-4.858, -7.836, 4.649], [-4.859, -9.813, 4.666], [-8.096, -7.836, 4.66], [-8.097, -9.814, 4.666], [-1.619, -2.607, 4.663], [-1.62, -4.586, 4.664], [-4.858, -2.608, 4.666], [-4.859, -4.586, 4.666], [-8.101, -5.218, 6.535], [-4.862, 0.001, 6.539], [-1.624, 0.008, 6.54], [-4.862, -5.204, 6.546], [-4.856, -7.19, 6.516], [-1.614, -1.974, 6.54], [-8.092, -7.205, 6.538], [-4.852, -1.983, 6.546], [-3.251, -7.851, 7.407], [-6.457, -7.849, 7.415], [-3.241, -9.819, 7.453], [-6.484, -9.818, 7.455], [-3.237, -4.59, 7.456], [-6.488, -4.595, 7.457], [-6.478, -2.626, 7.444], [-3.225, -2.621, 7.448], [-3.244, -7.185, 9.306], [-6.45, -7.193, 9.325], [-0.029, -0.001, 9.367], [-3.242, 0.003, 9.372], [-6.444, -1.98, 9.345], [-3.224, -5.204, 9.373], [-6.524, -5.209, 9.376], [-3.234, -1.974, 9.355], [-8.09, -7.97, 9.888], [-4.837, -2.789, 10.048], [-4.877, -4.666, 10.173], [-8.117, -9.812, 10.174], [-4.874, -9.822, 10.181], [-4.84, -7.928, 10.159], [-1.636, -4.518, 10.208], [-1.597, -2.624, 10.196], [-1.275, -1.524, 12.859], [-7.721, -5.666, 12.896], [-4.504, -7.714, 12.903], [-4.491, -3.495, 12.922], [-7.694, -9.839, 12.986], [-3.543, -9.842, 14.108], [-3.526, -5.628, 14.127], [-6.772, -3.566, 14.154], [-6.765, -7.717, 14.188], [-3.503, -1.481, 14.214], [-2.566, -7.742, 15.609], [-5.789, -1.461, 15.634], [-5.777, -5.63, 15.652], [-2.535, -3.589, 15.661], [-5.779, -9.82, 15.664], [-1.589, -1.471, 16.903], [-8.08, -9.817, 16.892], [-4.826, -7.727, 16.916], [-8.067, -5.679, 16.902], [-4.826, -3.546, 16.91], [-7.02, -3.551, 19.847], [-3.782, -1.499, 19.862], [-3.782, -9.816, 19.849], [-7.023, -7.745, 19.86], [-3.766, -5.638, 19.867]]}, "structure_relaxed_in_r2scan": {"lattice_angstrom": [[-6.478, 0.0, 0.0], [-3.239, -10.451, 0.0], [1.153, 1.55, 36.794]], "species": ["Pt", "Pt", "Pt", "Pt", "Pt", "Pt", "Pt", "Pt", "Pt", "Pt", "Te", "Te", "Te", "Te", "Te", "O", "Zn", "Zn", "O", "O", "O", "Zn", "Zn", "O", "Zn", "Zn", "Zn", "O", "Zn", "O", "O", "Zn", "Zn", "O", "O", "O", "O", "Zn", "Zn", "O", "O", "O", "O", "Zn", "Zn", "Zn", "Zn", "Zn", "O", "Zn", "O", "Zn", "O", "Zn", "O", "Zn", "O", "Zn", "O", "Zn", "O", "Zn", "O", "Zn", "O", "Zn", "O", "Zn", "O", "Zn", "O", "Zn", "O", "Zn", "O", "Zn", "O", "Zn", "O", "Zn", "O", "Zn", "O", "Zn", "O", "Zn", "O", "Zn", "O", "Zn", "O", "Zn", "O", "Zn", "O", "Zn", "O", "Zn", "O", "Zn", "O", "Zn", "O", "Zn", "O", "Zn", "O", "Zn", "O", "Zn", "O", "Zn", "Zn", "Zn", "Zn", "O", "O", "O", "O", "Zn", "Zn", "O", "O", "O", "O", "Zn", "Zn", "O", "O", "Zn", "Zn", "O", "Zn", "Zn", "O", "Zn", "Zn", "O", "O", "O", "Zn", "O", "Zn", "Te", "Te", "Te", "Te", "Te", "Pt", "Pt", "Pt", "Pt", "Pt", "Pt", "Pt", "Pt", "Pt", "Pt", "Te", "Te", "Te", "Te", "Te", "Te", "Te", "Te", "Te", "Te"], "cartesian_positions_angstrom": [[-7.188, -7.171, -15.665], [-3.969, -0.946, -15.692], [-7.195, -3.0, -15.661], [-3.977, -9.274, -15.675], [-3.949, -5.112, -15.655], [-6.264, -9.318, -14.209], [-6.219, -5.082, -14.165], [-6.226, -0.919, -14.164], [-3.002, -3.013, -14.15], [-2.984, -7.216, -14.132], [-5.316, -7.222, -13.015], [-2.039, -0.889, -12.939], [-2.026, -5.091, -12.924], [-5.29, -3.006, -12.921], [-8.501, -9.326, -12.864], [-4.834, -1.923, -10.199], [-4.876, -0.039, -10.166], [-8.112, -5.325, -10.154], [-8.074, -7.213, -10.195], [-4.833, -7.212, -10.192], [-1.589, -2.054, -10.166], [-1.634, -0.179, -10.04], [-4.86, -5.37, -9.904], [-6.48, -9.819, -9.351], [-6.427, -2.607, -9.364], [-3.24, -2.602, -9.372], [-6.47, -7.84, -9.375], [-3.265, -9.824, -9.337], [-3.202, -7.844, -9.376], [-6.499, -4.593, -9.329], [-3.233, -4.585, -9.305], [-3.248, -0.014, -7.446], [-6.475, -0.018, -7.438], [-6.464, -1.984, -7.447], [-3.237, -1.98, -7.45], [-6.468, -7.208, -7.456], [-3.234, -7.21, -7.456], [-6.495, -5.242, -7.42], [-3.224, -5.243, -7.409], [-4.862, -9.821, -6.542], [-4.861, -4.594, -6.536], [-8.098, -9.814, -6.537], [-1.618, -4.582, -6.517], [-1.614, -2.596, -6.544], [-8.09, -7.832, -6.543], [-4.852, -7.838, -6.542], [-4.849, -2.609, -6.533], [-1.619, -5.226, -4.651], [-8.096, -7.202, -4.667], [-4.859, -5.225, -4.661], [-4.858, -7.202, -4.667], [-8.097, -10.448, -4.663], [-4.857, -1.974, -4.662], [-4.859, -10.448, -4.665], [-1.619, -1.974, -4.664], [-3.239, -7.831, -3.74], [-3.239, -9.811, -3.74], [-6.478, -7.831, -3.74], [-6.478, -9.811, -3.74], [-6.478, -2.605, -3.74], [-6.478, -4.585, -3.74], [-3.239, -2.605, -3.74], [-3.239, -4.585, -3.74], [-6.478, -5.218, -1.87], [-6.478, -7.198, -1.87], [-3.239, -5.218, -1.87], [-3.239, -7.198, -1.87], [-6.478, -10.444, -1.87], [-3.239, -1.973, -1.87], [-3.239, -10.444, -1.87], [-6.478, -1.973, -1.87], [-8.097, -7.831, -0.935], [-8.097, -9.811, -0.935], [-4.858, -7.831, -0.935], [-4.858, -9.811, -0.935], [-4.858, -2.605, -0.935], [-4.858, -4.585, -0.935], [-1.619, -2.605, -0.935], [-1.619, -4.585, -0.935], [-4.858, -5.218, 0.935], [-4.858, -7.198, 0.935], [-1.619, -5.218, 0.935], [-8.097, -7.198, 0.935], [-4.858, -10.444, 0.935], [-1.619, -1.973, 0.935], [-8.097, -10.444, 0.935], [-4.858, -1.973, 0.935], [-6.478, -7.831, 1.87], [-6.478, -9.811, 1.87], [-3.239, -7.831, 1.87], [-3.239, -9.811, 1.87], [-3.239, -2.605, 1.87], [-3.239, -4.585, 1.87], [-6.478, -2.605, 1.87], [-6.478, -4.585, 1.87], [-3.239, -5.218, 3.74], [-3.239, -7.198, 3.74], [-6.478, -5.218, 3.74], [-6.478, -7.198, 3.74], [-3.239, -10.444, 3.74], [-6.478, -1.973, 3.74], [-6.478, -10.444, 3.74], [-3.239, -1.973, 3.74], [-4.858, -7.837, 4.651], [-4.859, -9.813, 4.666], [-8.096, -7.837, 4.662], [-8.098, -9.814, 4.666], [-1.62, -2.608, 4.662], [-1.62, -4.586, 4.66], [-4.858, -2.608, 4.667], [-4.859, -4.585, 4.664], [-8.105, -5.218, 6.533], [-4.865, 0.004, 6.541], [-1.626, 0.011, 6.542], [-4.864, -5.205, 6.544], [-4.86, -7.19, 6.516], [-1.618, -1.97, 6.534], [-8.095, -7.203, 6.536], [-4.855, -1.979, 6.543], [-3.254, -7.85, 7.41], [-6.461, -7.848, 7.419], [-3.243, -9.816, 7.454], [-6.487, -9.815, 7.453], [-3.24, -4.588, 7.45], [-6.491, -4.591, 7.447], [-6.484, -2.624, 7.438], [-3.227, -2.621, 7.445], [-3.248, -7.188, 9.306], [-6.455, -7.196, 9.328], [-0.036, 0.002, 9.374], [-3.248, 0.006, 9.371], [-6.458, -1.976, 9.336], [-3.235, -5.206, 9.372], [-6.53, -5.21, 9.364], [-3.235, -1.973, 9.35], [-8.095, -7.966, 9.907], [-4.847, -2.784, 10.014], [-4.888, -4.654, 10.162], [-8.122, -9.81, 10.186], [-4.883, -9.823, 10.193], [-4.845, -7.936, 10.15], [-1.643, -4.524, 10.2], [-1.605, -2.637, 10.194], [-1.252, -1.505, 12.863], [-7.702, -5.636, 12.911], [-4.478, -7.714, 12.92], [-4.466, -3.524, 12.951], [-7.674, -9.841, 13.005], [-3.526, -9.827, 14.126], [-3.511, -5.637, 14.148], [-6.757, -3.545, 14.168], [-6.761, -7.706, 14.161], [-3.499, -1.484, 14.198], [-2.55, -7.755, 15.654], [-5.785, -1.456, 15.667], [-5.791, -5.651, 15.665], [-2.542, -3.585, 15.682], [-5.797, -9.82, 15.661], [-1.597, -1.458, 16.913], [-8.074, -9.826, 16.916], [-4.832, -7.744, 16.916], [-8.076, -5.667, 16.923], [-4.84, -3.565, 16.896], [-6.997, -3.544, 19.862], [-3.763, -1.485, 19.889], [-3.762, -9.836, 19.859], [-7.004, -7.718, 19.902], [-3.757, -5.634, 19.87]]}}], "run_times": ["structure search with the learned potential PET-MAD (168 atoms): 597 s on 16 vCPUs (AMD EPYC).", "r²SCAN relaxation in our DFT code (168 atoms): 201 s on 16 vCPUs (Intel Xeon).", "r²SCAN single point in our DFT code (168 atoms): 1,500 s on 16 vCPUs (Intel Xeon)."]}